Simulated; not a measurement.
{"formula": "K3V(O2)4", "space_group": "I-42m", "property": "electronic permittivity and Born charges", "method": {"name": "HSE06 perturbation theory, with the ions held, on the structure from r²SCAN", "program": "dft", "known_error": "In our tests of HSE06 on 19 crystals without moments, the electronic permittivity was typically 2% from the measured one, and at worst 35% too low."}, "notes": ["The indices and the reflectance, at normal incidence, hold well below the gap and above the vibrations, and the polarisability is by Clausius and Mossotti's relation. A single permittivity is a mean over directions, and the single index and the reflectance follow from the mean electronic permittivity. The principal indices are listed lowest first, and the birefringence is their spread.", "Tensors have x along a and y in the plane of a and b, and a Born tensor is that of the atom at its site's listed position, with a row for each direction of the field. An element's sites are numbered in the structure's order.", "The structure's stability wasn't tested in HSE06.", "The remaining notes are on the crystal's structure and ground state.", "The gap in r²SCAN is typically 20 to 30% too narrow, by our tests."], "caution": "Some of these results are doubtful; see the notes after them.", "values": {"electronic_permittivity": 2.7, "refractive_index": 1.64, "principal_refractive_indices": [1.626, 1.652, 1.652], "birefringence": 0.026, "reflectance_below_the_gap": 0.059, "electronic_polarisability_Å3_per_formula_unit": 14.7, "electronic_permittivity_tensor": [[2.73, 0, 0], [0, 2.73, 0], [0, 0, 2.64]], "born_charges_e": [{"site": "K1", "mean": 1.39, "tensor": [[1.31, 0, 0], [0, 1.31, 0], [0, 0, 1.56]]}, {"site": "K2", "mean": 1.24, "tensor": [[1.31, 0.11, 0], [-0.11, 1.31, 0], [0, 0, 1.09]]}, {"site": "V", "mean": 3.25, "tensor": [[3.63, 0, 0], [0, 3.63, 0], [0, 0, 2.49]]}, {"site": "O1", "mean": -0.84, "tensor": [[-0.6, -0.05, 0.58], [-0.05, -0.6, 0.58], [0.24, 0.24, -1.32]]}, {"site": "O2", "mean": -0.94, "tensor": [[-1.29, -0.65, -0.2], [-0.65, -1.29, -0.2], [0.13, 0.13, -0.24]]}]}, "structure": {"cell": {"a": 6.703, "c": 7.592}, "sites": [["K", "2a", 0, 0, 0], ["K", "4d", 0, 0.5, 0.25], ["V", "2b", 0, 0, 0.5], ["O", "8i", 0.135, 0.135, 0.3162], ["O", "8i", 0.2043, 0.2043, 0.4866]], "relaxed_in": "r²SCAN", "starting_structure": "a calculated one from the Materials Cloud three-dimensional crystals database, as copied in the data set Massive Atomic Diversity"}, "ground_state": {"method": "r²SCAN", "program": "dft", "energy_above_hull_meV_per_atom": 159, "magnetic_order": "none"}, "notes_on_the_results": {"notes": ["Where the gap without exact exchange is narrow or closed, as it is here, HSE06's electronic permittivity can be far off."]}, "run_times": {"this_property": ["HSE06 single point (12 atoms, 3×3×3 k-mesh): 13 s on 16 vCPUs (Intel Xeon).", "HSE06 DFPT permittivity and Born charges with their ground state (12 atoms, 3×3×3 k-mesh, further k-points of its own for the field's response): 1.7 min on 16 vCPUs (Intel Xeon).", "Together these used 31 vCPU-minutes."]}}